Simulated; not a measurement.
{"conductor": "TaC (rock salt)", "boundary": "Σ7 (321)[-111] symmetric tilt boundary", "disorientation_deg": 38.2, "series": ["The resistance of grain boundaries in TaC (rock salt): symmetric tilt about [-111]", "The resistance of grain boundaries in TaC (rock salt): symmetric tilt about [11-2]", "The resistance of the Σ7 (321)[-111] symmetric tilt boundary in cubic conductors"], "method": "Landauer transmission at zero bias between two semi-infinite perfect crystals, from plane-wave PAW DFT in our DFT code, in r²SCAN, PBEsol, LAK (the meta-GGA of Lebeda, Aschebrock and Kümmel) and PBEsol+SOC (with spin–orbit coupling), all on one structure. The junction's potential comes from a slab of 160 atoms, with about 15 Å or more of each crystal, k-points that span 57 Å or more, Fermi–Dirac occupations at 300 K and no search for lower electronic states. Each crystal's potential comes from a bulk run of its own. The plane waves fade out smoothly around 390 eV in r²SCAN, 390 eV in PBEsol, 570 eV in LAK and 390 eV in PBEsol+SOC. The conductance per area, G, is averaged over the electrons' energies at 300 K, with the atoms at rest, and is summed over 508 inequivalent k-points in r²SCAN, which the program refined. With G₁ and G₂ the perfect crystals' ballistic conductances, the specific resistance is 1/G − (1/G₁ + 1/G₂)/2, a formula that takes the arriving electrons' directions to be randomised. 1 fΩ m² is 10⁻¹⁵ Ω m². In r²SCAN, PBEsol, LAK and PBEsol+SOC we left out the program's second self-consistent run, at 300 K and on refined k-points.", "structure_found_by": "The clean boundary is flat, ordered and at 0 K. 724 trials on interatomic potentials, ranked by the learned potential PET-MAD, proposed its forms, at the crystal's own composition. r²SCAN relaxed the best in a periodic bicrystal, whose boundaries are about 13 Å apart, and this is the lowest that ended soundly, or the simplest that ties with it. It was then set between two perfect crystals at r²SCAN's lattice, which were held at the offset of that bicrystal's grains, and r²SCAN relaxed the 19 Å between them again, in a slab with about 7 Å or more of each.", "tests": "On 15 ordered grain boundaries in 11 conductors, 25 Å of each crystal in the slab changed the resistance by at most 0.5%. Relaxing a region about 10 Å thicker around each of those boundaries changed its resistance by at most 2%. As a second code, SIESTA with TBtrans repeated 200 of our smaller ordered boundaries in PBEsol, on the same structures and by the same formula. Of those, 95 had a guest, and 183 were drawn at random. It gave no result on 2 more. Our DFT code's whole resistance differed from SIESTA's by a median 1.3%, and by at most 20%.", "lab_check": "We found no usable measurement of the resistance of a boundary or fault in such a compound. On elemental metals' clean boundaries this method missed its lab check, as in earlier studies, since real polycrystals resisted up to several times as much.", "doubts": ["Some of these results are doubtful; see the notes after them."], "results": {"r²SCAN": {"specific_resistance_fOhm_m2": 1.45, "conductance_per_fOhm_m2": 0.4252, "perfect_crystal's_ballistic_conductance_per_fOhm_m2": 1.1, "percent_of_channels_reflected": 61.4, "program's_estimate_of_the_k_sum's_error_in_the_conductance_percent": 0.7}, "PBEsol": {"specific_resistance_fOhm_m2": 1.42, "conductance_per_fOhm_m2": 0.4288, "perfect_crystal's_ballistic_conductance_per_fOhm_m2": 1.1, "percent_of_channels_reflected": 61.0, "program's_estimate_of_the_k_sum's_error_in_the_conductance_percent": 0.7}, "LAK": {"specific_resistance_fOhm_m2": 1.43, "conductance_per_fOhm_m2": 0.4299, "perfect_crystal's_ballistic_conductance_per_fOhm_m2": 1.11, "percent_of_channels_reflected": 61.3, "program's_estimate_of_the_k_sum's_error_in_the_conductance_percent": 0.6}, "PBEsol+SOC": {"specific_resistance_fOhm_m2": 1.43, "conductance_per_fOhm_m2": 0.4272, "perfect_crystal's_ballistic_conductance_per_fOhm_m2": 1.1, "percent_of_channels_reflected": 61.0, "program's_estimate_of_the_k_sum's_error_in_the_conductance_percent": 0.7}}, "range_across_methods_as_percent_of_their_mean": 1.6, "resistivity_that_one_such_boundary_across_a_line_every_10_nm_would_add_uOhm_cm": {"r²SCAN": 14.5, "PBEsol": 14.2, "LAK": 14.3, "PBEsol+SOC": 14.3}, "copper_calculated_likewise": {"boundary": "Σ5 (210)[001] symmetric tilt boundary", "specific_resistance_fOhm_m2": {"r²SCAN": 0.142, "PBEsol": 0.14, "LAK": 0.146}, "this_boundary's_over_that": {"r²SCAN": 10, "PBEsol": 10, "LAK": 9.8}}, "the_boundary": {"about": "In r²SCAN, for the clean boundary in the periodic bicrystal. A bond joins unlike atoms within 2.79 Å. An atom is disturbed if its neighbours lie, as a root mean square, over a tenth of the shortest bond from their places in either grain.", "lattice_constants_A": [4.462, 4.462, 4.462], "energy_J_m2": 2.461, "excess_volume_A3_per_A2": 0.64, "repeat's_area_A2": 37.2, "the_boundary's_plane_is": "no mirror or glide plane", "disturbed_atoms_per_nm2": 56.4, "net_bonds_missing_per_nm2": 21.5, "shortest_distances_A": {"bicrystal": {"C–C": 1.41, "C–Ta": 2.07, "Ta–Ta": 2.81}, "bulk": {"C–C": 3.16, "C–Ta": 2.23, "Ta–Ta": 3.16}}}, "its_electrons": {"method": "r²SCAN", "percent_reflected_at_0.15_eV_below_the_Fermi_level_at_it_and_0.15_eV_above": [61, 61, 62], "least_and_most_Bader_charge_e": {"between_the_crystals": {"C": [-2.03, -1.22], "Ta": [1.64, 2.05]}, "in_the_lower_crystal": {"C": -2.01, "Ta": 2.01}}}, "structure": {"repeat_in_the_plane_A": [[5.1521, 4.8194, 0.0], [-2.5761, 4.8194, 0.0]], "lower_crystal": {"fills_the_heights_below_A": 3.075, "vectors_A": [[-2.5761, 4.8194, 0.0], [-5.1521, -4.8194, 0.0], [0.0, -3.0982, 0.5962]], "atoms_A": [["Ta", 1.397, 3.282, 6.354], ["C", 2.685, 3.97, 9.931]]}, "atoms_between_A": [["C", 2.693, 9.134, 3.368], ["Ta", 1.392, 4.324, 3.382], ["C", 2.688, 6.038, 3.968], ["Ta", -1.173, 6.043, 3.964], ["C", 2.689, 2.944, 4.56], ["Ta", -1.164, 2.934, 4.548], ["C", 0.105, 4.664, 5.168], ["Ta", 3.991, 4.658, 5.143], ["C", 0.111, 1.566, 5.766], ["Ta", 1.4, 6.383, 5.757], ["Ta", 1.414, 3.282, 6.339], ["C", 2.684, 8.113, 6.355], ["C", 2.686, 5.01, 6.955], ["Ta", -1.175, 5.008, 6.953], ["C", 0.124, 6.727, 7.531], ["Ta", 3.945, 6.744, 7.547], ["C", 0.125, 3.617, 8.141], ["Ta", 1.384, 8.488, 8.167], ["Ta", 1.381, 5.344, 8.753], ["C", 0.106, 0.538, 8.754], ["C", 2.699, 7.081, 9.289], ["Ta", 1.412, 2.212, 9.306], ["C", 2.656, 4.005, 9.973], ["Ta", -1.098, 3.92, 9.998], ["Ta", 3.97, 5.809, 10.568], ["C", 0.116, 5.657, 10.588], ["Ta", 1.435, 7.384, 10.957], ["C", 0.145, 2.605, 11.199], ["C", 2.686, 9.147, 11.604], ["Ta", 1.469, 4.297, 11.663], ["Ta", -1.253, 5.996, 12.246], ["C", 2.543, 6.13, 12.335], ["C", 2.533, 9.098, 13.01], ["Ta", 1.169, 7.337, 13.747], ["Ta", 3.58, 5.574, 14.102], ["C", -0.134, 5.669, 14.122], ["C", 2.436, 3.943, 14.717], ["Ta", -1.449, 4.112, 14.766], ["C", 2.506, 7.037, 15.344], ["Ta", 1.232, 2.285, 15.427], ["C", -0.106, 0.514, 15.91], ["Ta", 1.181, 5.275, 15.917], ["C", -0.111, 3.605, 16.524], ["Ta", 3.792, 3.595, 16.575], ["Ta", 3.778, 6.687, 17.045], ["C", -0.12, 6.712, 17.124], ["C", 2.481, 4.985, 17.726], ["Ta", -1.38, 4.971, 17.741], ["C", 2.485, 8.07, 18.328], ["Ta", 1.172, 3.268, 18.357], ["C", -0.112, 1.536, 18.908], ["Ta", 1.17, 6.363, 18.899], ["C", -0.114, 4.641, 19.515], ["Ta", 3.747, 4.654, 19.54], ["C", 2.473, 2.917, 20.115], ["Ta", -1.395, 2.913, 20.118], ["C", 2.459, 6.02, 20.707], ["Ta", 1.194, 1.198, 20.72], ["C", 2.467, 9.114, 21.305], ["Ta", 1.172, 4.293, 21.293]], "upper_crystal": {"fills_the_heights_above_A": 21.602, "vectors_A": [[2.5761, -4.8194, 0.0], [5.1521, 4.8194, 0.0], [0.0, 3.0982, 0.5962]], "atoms_A": [["Ta", 1.179, 6.357, 18.919], ["C", -0.109, 5.668, 22.497]]}}, "notes_on_the_results": {"doubts": ["In the transmission's longer slab r²SCAN leaves a force of 0.15 eV/Å on a relaxed atom."]}, "run_times": ["r²SCAN relaxation between two leads, in our DFT code (108 atoms): 402 s on 32 vCPUs (Intel Xeon).", "r²SCAN transmission in our DFT code (160 atoms): 126 s on one H100.", "PBEsol transmission in our DFT code (160 atoms): 138 s on one H100.", "LAK transmission in our DFT code (160 atoms): 177 s on one H100.", "PBEsol+SOC transmission in our DFT code (160 atoms): 691 s on one H100."]}